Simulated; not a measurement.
{"reaction": "Si(OEt)4 → Si(OEt)3 + OEt", "what": "Loss of OEt from tetraethoxysilane (TEOS) as a radical, in the gas", "ligands": {"OEt": "ethoxo"}, "about": "Each species is calculated as one uncharged molecule in vacuum, in its lowest form found, whatever its form in a real solid, liquid or vapour. Molecules are chosen to fill series, and some have never been made.", "series": ["Loss of OEt from M(OEt)4 as a radical, in the gas", "Loss of X from SiX4 as a radical, in the gas", "Loss of OEt from Si(OEt)Z3 as a radical, in the gas"], "method": {"program": "The DFT code, in Gaussian basis sets, with all electrons and scalar relativity (X2C).", "structures": "Shapes, conformers and spins were searched with the learned potential OrbMol-v2. The lowest few of each spin were then relaxed in PBE0-D3(BJ), which also gave the harmonic vibrations. That used x2c-TZVPPall on C and H, and the energies' basis on other atoms.", "energies": "Single points on those structures, each with a search for lower electronic states, in x2c-TZVPPall (quadruple zeta from K on) with added diffuse functions, and with no counterpoise correction. Open shells are unrestricted, and so is a singlet where that lowers it. Each species has the spin that is lowest in ωB97M-V, which is the main method. ωB97M(2) is a double hybrid.", "CCSD(T)": "On restricted Hartree–Fock orbitals, in x2c-TZVPPall, plus MP2's change on going to x2c-QZVPPall with added diffuse functions. Hf to Hg instead have cc-pwCVTZ-PP and cc-pwCVQZ-PP, with core potentials. The valence is correlated, with any shells just under it, and the rest is frozen. It isn't extrapolated to a complete basis.", "thermal_terms": "An ideal gas at 1 bar, of rigid rotors with PBE0-D3(BJ)'s unscaled harmonic vibrations. The entropy of modes under about 100 cm⁻¹ is damped by Grimme's formula. Only one conformer counts, so entropies and free energies of floppy molecules are rough. All the methods share these terms, and the spin–orbit shift.", "charges_and_bond_orders": "Intrinsic charges and spin populations come from the DFT code's own form of intrinsic atomic orbitals, and bond orders are Wiberg–Mayer indices in similar orbitals.", "spin_orbit_coupling": "Only degenerate radicals' first-order lowering is counted, from their PBE0 orbitals, or for a free atom from the DFT code's built-in PBE atom."}, "check_against_measurements": "This reaction counts as unchecked, as the check had too few cases like it. On 36 measured main-group bond enthalpies (nearly all to H, halogens or alkyls, and none of them to Ga or In), ωB97M-V is off by a mean of 10 kJ/mol (3.1%), and passes the marks that were set beforehand.", "check_of_the_search": "Of 139 random reactions that were searched again, with 2.5 times the effort and other random starts, 0 of 263 species and 2 of 32 saddles came out over 4 kJ/mol lower. The largest fall in a barrier was 41 kJ/mol (13%). The reaction enthalpies moved by a mean of 0.1 kJ/mol (0.04%). That leaves out 1 whose repeat hadn't ended.", "products_less_reactants": {"enthalpy_at_298_K_kJ_per_mol": {"ωB97M-V": 524.2, "PBE0-D3(BJ)": 489.7, "r²SCAN-D4": 482.8, "ωB97M(2)": 521.7, "CCSD(T)": 528.6}, "agreement": "The 5 values agree on its sign. They span 46 kJ/mol, or 9% of ωB97M-V's.", "its_parts_kJ_per_mol": {"ωB97M-V electronic energy": 543.0, "spin–orbit shift": 0.0, "PBE0-D3(BJ) zero-point energy": -23.0, "heating to 298 K": 4.3}, "PBE0-D3(BJ)_entropy_at_298_K_J_per_mol_K": 230, "ωB97M-V_Gibbs_energy_at_1_bar_kJ_per_mol": {"298 K": 456, "500 K": 408, "700 K": 360}, "D3(BJ)_dispersion's_part_of_PBE0's_value_kJ_per_mol": 19.2}, "the_broken_bond_in_PBE0-D3(BJ)": {"ligand": "OEt", "distances_Å": {"Si–O": 1.626}, "bond_order": 0.77, "relaxed_force_constant_N_per_m": 489, "ligand's_intrinsic_charge_e": -0.45, "ligand's_Bader_charge_e": -0.82, "electronic_energy_to_part_the_unrelaxed_fragments_kJ_per_mol": 519, "their_relaxation_afterwards_kJ_per_mol": {"the rest": -4, "the ligand": -7}}, "ceilings_on_the_rate": {"method": "A rough ceiling, as no path was searched: the equilibrium constant, times the rate at which the two products would rejoin if every collision of hard spheres 5 Å across did so, and at most kT/h. A barrier to rejoining, a change of spin or the need to line up makes the real rate lower, perhaps by powers of ten. It's the forward rate alone, in the high-pressure limit, so a small molecule at a reactor's pressure can be far slower, and a surface far faster. The rates aren't checked against measurements, and an error of 10 kJ/mol changes one 8-fold at 300 °C. The methods share their entropies, whose error can be tenfold too, and isn't in the spread.", "200 °C": {"log10_of_the_rate_per_s": {"ωB97M-V": -35.9, "PBE0-D3(BJ)": -32.1, "r²SCAN-D4": -31.3, "ωB97M(2)": -35.6, "CCSD(T)": -36.4}, "spread_across_methods_in_powers_of_ten": 5.1, "in_ωB97M-V": {"set_by": "the products' parting", "ΔH_kJ_per_mol": 524, "log10_of_the_prefactor_of_exp(−ΔH/RT)_per_s": 21.9}}, "300 °C": {"log10_of_the_rate_per_s": {"ωB97M-V": -25.8, "PBE0-D3(BJ)": -22.7, "r²SCAN-D4": -22.0, "ωB97M(2)": -25.6, "CCSD(T)": -26.2}, "spread_across_methods_in_powers_of_ten": 4.2, "in_ωB97M-V": {"set_by": "the products' parting", "ΔH_kJ_per_mol": 524, "log10_of_the_prefactor_of_exp(−ΔH/RT)_per_s": 21.9}}, "400 °C": {"log10_of_the_rate_per_s": {"ωB97M-V": -18.7, "PBE0-D3(BJ)": -16.1, "r²SCAN-D4": -15.5, "ωB97M(2)": -18.5, "CCSD(T)": -19.1}, "spread_across_methods_in_powers_of_ten": 3.6, "in_ωB97M-V": {"set_by": "the products' parting", "ΔH_kJ_per_mol": 523, "log10_of_the_prefactor_of_exp(−ΔH/RT)_per_s": 21.8}}}, "species": [{"species": "Si(OEt)4", "name": "tetraethoxysilane (TEOS)", "formula": "C8H20O4Si", "spin": "singlet", "starts_relaxed": {"by the learned potential": 56, "by DFT, until clearly higher": 2}, "in_PBE0-D3(BJ)": {"bonds_to_the_centre": [{"ligand": "OEt", "count": 4, "distances_Å": {"Si–O": 1.626}, "bond_order": 0.77, "relaxed_force_constant_N_per_m": 489, "ligand's_intrinsic_charge_e": -0.45}], "angles_degrees": {"O–Si–O": [106, 116]}, "centre's_charge_e": {"intrinsic": 1.79, "Bader": 3.27}, "dipole_moment_D": 0.0, "highest_filled_level_eV": -7.91, "orbital_gap_eV": 7.79, "zero_point_energy_kJ_per_mol": 752.5, "entropy_at_298_K_J_per_mol_K": 553, "strongest_harmonic_infrared_bands_[cm⁻¹,km/mol]": [[1110, 154], [1158, 882], [1197, 378], [3045, 242], [3130, 239]], "atoms_Å": "Si 0.000 0.000 0.000; C -1.758 -2.895 0.261; C -2.169 -1.579 -0.359; O -1.061 -0.865 -0.877; H -1.094 -2.735 1.112; H -1.236 -3.518 -0.467; H -2.639 -3.437 0.611; H -2.694 -0.959 0.374; H -2.849 -1.749 -1.197; C 0.301 2.648 2.104; C -0.336 1.300 2.350; O -0.865 0.736 1.164; H 0.659 3.073 3.044; H 1.149 2.560 1.422; H -0.419 3.341 1.665; H 0.389 0.610 2.792; H -1.172 1.396 3.048; C 2.075 -2.613 -0.633; C 2.338 -1.355 0.162; O 1.159 -0.848 0.762; H 1.633 -3.384 0.000; H 1.391 -2.417 -1.460; H 3.010 -3.000 -1.045; H 3.038 -1.558 0.975; H 2.783 -0.586 -0.477; C -0.607 2.862 -1.730; C 0.167 1.634 -2.152; O 0.766 0.978 -1.049; H 0.041 3.563 -1.201; H -1.019 3.367 -2.607; H -1.433 2.595 -1.069; H -0.486 0.935 -2.683; H 0.980 1.910 -2.828"}}, {"species": "Si(OEt)3", "name": "triethoxosilicon", "formula": "C6H15O3Si", "spin": "doublet", "⟨S²⟩_in_ωB97M-V": 0.751, "starts_relaxed": {"by the learned potential": 48, "by DFT, until clearly higher": 3}, "in_PBE0-D3(BJ)": {"bonds_to_the_centre": [{"ligand": "OEt", "count": 3, "distances_Å": {"Si–O": 1.637}, "bond_order": 0.82, "relaxed_force_constant_N_per_m": 451, "ligand's_intrinsic_charge_e": -0.45}], "angles_degrees": {"O–Si–O": [108, 109]}, "centre's_charge_e": {"intrinsic": 1.33, "Bader": 2.45}, "centre's_intrinsic_spin_population": 0.73, "dipole_moment_D": 0.38, "highest_filled_level_eV": -5.52, "orbital_gap_eV": 3.81, "zero_point_energy_kJ_per_mol": 560.4, "entropy_at_298_K_J_per_mol_K": 504, "strongest_harmonic_infrared_bands_[cm⁻¹,km/mol]": [[793, 105], [1109, 175], [1136, 749], [1194, 122], [3023, 136]], "atoms_Å": "Si 0.000 0.000 0.000; C 3.234 1.980 1.184; C 2.121 1.681 0.211; O 1.305 0.649 0.744; H 2.828 2.301 2.144; H 3.848 1.093 1.350; H 3.873 2.775 0.795; H 1.511 2.573 0.038; H 2.532 1.368 -0.755; C -3.391 1.041 0.228; C -2.354 1.030 -0.870; O -1.049 1.207 -0.337; H -4.392 0.945 -0.199; H -3.343 1.975 0.789; H -3.225 0.214 0.919; H -2.524 1.850 -1.572; H -2.410 0.096 -1.440; C 0.431 -1.870 2.987; C -0.078 -2.185 1.600; O -0.718 -1.055 1.025; H -0.388 -1.540 3.628; H 0.884 -2.758 3.434; H 1.179 -1.078 2.949; H -0.819 -2.988 1.633; H 0.744 -2.526 0.960"}}, {"species": "OEt", "name": "ethoxyl radical", "formula": "C2H5O", "smiles": "CC[O]", "spin": "doublet", "⟨S²⟩_in_ωB97M-V": 0.754}], "run_times": ["search over shapes, conformers and spins, with the learned potential OrbMol-v2, 3 runs (8 to 33 atoms): 22 to 231 s each on 4 vCPUs (AMD EPYC).", "PBE0-D3(BJ) relaxations and vibrations, in the DFT code (33 atoms): 114 s on 16 vCPUs (AMD EPYC).", "single points in four functionals, with PBE0's charges and bond orders, in the DFT code (33 atoms): 96 s on 16 vCPUs (AMD EPYC).", "PBE0-D3(BJ) relaxations and vibrations, in the DFT code (25 atoms): 161 s on 8 vCPUs (AMD EPYC).", "single points in four functionals, with PBE0's charges and bond orders, in the DFT code (25 atoms): 81 s on 8 vCPUs (AMD EPYC).", "PBE0-D3(BJ) relaxations and vibrations, in the DFT code (8 atoms): 45 s on 4 vCPUs (AMD EPYC).", "single points in four functionals, with PBE0's charges and bond orders, in the DFT code (8 atoms): 31 s on 4 vCPUs (AMD EPYC).", "CCSD(T) in a triple-zeta basis, and MP2 in a quadruple-zeta one, in the DFT code (33 atoms): 48 s on one H200.", "CCSD(T) in a triple-zeta basis, and MP2 in a quadruple-zeta one, in the DFT code (25 atoms): 45 s on one H100.", "CCSD(T) in a triple-zeta basis, and MP2 in a quadruple-zeta one, in the DFT code (8 atoms): 27 s on 8 vCPUs (AMD EPYC).", "PBE0-D3(BJ) single points of the two unrelaxed fragments, in the DFT code (25 atoms): 7 s on 8 vCPUs (AMD EPYC)."]}